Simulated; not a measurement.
{"formula": "FeO", "space_group": "C2/c", "property": "lattice thermal conductivity", "of": {"temperature_K": 300}, "method": {"name": "the phonons' Boltzmann equation with three-phonon, four-phonon and isotope scattering but none by spins, and wave-like tunnelling between branches, on forces from r²SCAN+U", "program": "The DFT code, phono3py 4.13 and FourPhonon 1.3, with our own scripts for the force constants", "known_error": "In our test of r²SCAN near 300 K on 44 crystals that are bonded in three dimensions, it lay typically 13% above single crystals' measured values and 50% above polycrystals', and one in ten was off by a factor of 2. None of those was a metal or a magnet, or held hydrogen."}, "notes": ["The conductivity is a mean over directions, for the perfect lattice as it is at 0 K, whether or not that survives to this temperature.", "The force constants were fitted to the forces in 140 randomly displaced supercells, with Born charges found by perturbation theory with PBEsol+U, on the crystal as relaxed in that, with a U of 3.5 eV on Fe.", "The forces are those of the antiferromagnetic state that was calculated, at 0 K. Heat that the spins carry is left out, and so is their scattering of phonons. That scattering would lower the lattice's part, above all where the spins are disordered. In our test at 300 K, MnF₂, MnO and MnTe, and NiO and Fe₂O₃ with a U, came out at 0.7 to 1.4 times their measured conductivities, but Cr₂O₃ at 3.4 times.", "The strongest bonds set the cubic forces' share, which says little of a loosely held atom.", "The carriers' medians are weighted by the heat that each mode carries, and that of the free path needn't be the product of the other two. These medians follow whichever modes still carry the heat, so more scattering can raise them.", "Branches are counted from the lowest at each wavevector.", "The phonons' mesh has 4,114 wavevectors, and a listed mode's share of the heat is that of all its equivalent wavevectors together. The modes nearest Γ also stand for the longer waves that the mesh misses, so their shares, and those of the lowest frequencies, depend on the mesh.", "Tunnelling between branches is in the conductivity, and is left out of the shares of the heat and of the medians.", "The grains' walls are taken to scatter every phonon. The values by axis within one grain have the bulk crystal's tunnelling.", "The heat capacity and the diffusivity too are the vibrations' alone.", "Wavevectors q are in the reciprocal axes of the conventional cell.", "The remaining notes are on the crystal's structure and ground state.", "In our tests on oxides, the gap in r²SCAN with a U missed measured ones by 0.5 eV on average, and was about as often too wide as too narrow.", "r²SCAN+U can choose the wrong magnetic order, or give one to a crystal that really has none.", "With a U, an order of the d orbitals can distort a crystal far more than it really does."], "caution": "The crystal's structure or ground state is in some doubt; see the notes after the results.", "values": {"conductivity_W_per_m_K": 9.9, "conductivity_by_axis_W_per_m_K": {"a": 9.8, "b": 10, "c": 8.3}, "principal_conductivities_W_per_m_K": [8.1, 10, 11], "isotopically_pure_conductivity_W_per_m_K": 9.9, "conductivity_in_100_nm_grains_W_per_m_K": 7.0, "conductivity_by_axis_within_one_100_nm_grain_W_per_m_K": {"a": 6.8, "b": 8.1, "c": 5.6}, "frequency_below_which_heat_is_carried_in_100_nm_grains_cm-1": {"50%": 127, "90%": 254}, "percent_of_heat_by_the_lowest_three_branches_in_100_nm_grains": 65, "lattice_thermal_diffusivity_mm2_per_s": 2.9, "isochoric_heat_capacity_MJ_per_m3_K": 3.39, "heat_carriers": {"median_free_path_nm": 19, "median_speed_km_per_s": 3.1, "median_lifetime_ps": 5.2, "percent_of_heat_capacity_that_carries_half_the_heat": 1.7}, "frequency_below_which_heat_is_carried_cm-1": {"50%": 94, "90%": 225}, "percent_of_heat_by_frequency_cm-1": {"0 to 50": 26, "50 to 100": 27, "100 to 150": 18, "150 to 200": 15, "200 to 250": 7, "250 to 300": 3, "over 300": 5}, "percent_of_heat_by_branch": {"1": 26, "2": 24, "3": 24, "4": 8, "5": 8, "6": 3, "7 to 12": 6}, "modes_that_carry_the_most_heat": [{"branch": 3, "at": "q = (1/11, 0, 0)", "equivalent_wavevectors": 2, "frequency_cm-1": 41, "speed_km_per_s": 6.8, "lifetime_ps": 84, "percent_of_heat": 3.4}, {"branch": 3, "at": "q = (0, 0, 1/11)", "equivalent_wavevectors": 2, "frequency_cm-1": 39, "speed_km_per_s": 6.5, "lifetime_ps": 84, "percent_of_heat": 3.1}, {"branch": 2, "at": "q = (1/11, 0, −1/11)", "equivalent_wavevectors": 2, "frequency_cm-1": 20, "speed_km_per_s": 2.9, "lifetime_ps": 240, "percent_of_heat": 1.9}, {"branch": 2, "at": "q = (0, 1/17, 1/11)", "equivalent_wavevectors": 4, "frequency_cm-1": 31, "speed_km_per_s": 3.5, "lifetime_ps": 84, "percent_of_heat": 1.7}, {"branch": 3, "at": "q = (1/11, 1/17, −1/11)", "equivalent_wavevectors": 4, "frequency_cm-1": 58, "speed_km_per_s": 6.2, "lifetime_ps": 28, "percent_of_heat": 1.7}, {"branch": 3, "at": "q = (0, 1/17, 0)", "equivalent_wavevectors": 2, "frequency_cm-1": 46, "speed_km_per_s": 7.2, "lifetime_ps": 32, "percent_of_heat": 1.7}, {"branch": 1, "at": "q = (1/11, 0, −1/11)", "equivalent_wavevectors": 2, "frequency_cm-1": 19, "speed_km_per_s": 2.8, "lifetime_ps": 220, "percent_of_heat": 1.6}, {"branch": 2, "at": "q = (1/11, 1/17, 0)", "equivalent_wavevectors": 4, "frequency_cm-1": 31, "speed_km_per_s": 3.6, "lifetime_ps": 74, "percent_of_heat": 1.6}], "heat_capacity_weighted_anharmonic_linewidth_percent_of_frequency": 3.4, "cubic_forces_at_classical_thermal_displacements_percent_of_harmonic": 20, "four_phonon_percent_of_heat_carrying_phonons_scattering": 7, "tunnelling_percent_of_conductivity": 3}, "measured": ["Measured on FeO (wustite, Fm-3m): thermal conductivity 10 W/(m K) (296 K).", "Measured on FeO (Fm-3m): thermal conductivity 2.3 W/(m K) (polycrystal, 298 K, laser flash)."], "structure": {"cell": {"a": 5.416, "b": 3.06, "c": 5.362, "beta": 112.07}, "sites": [["Fe", "4c", 0.25, 0.25, 0], ["O", "4e", 0, 0.2037, 0.25]], "relaxed_in": "r²SCAN+U (U = 2.5 eV on Fe)", "starting_structure": "a calculated one from the Materials Project"}, "ground_state": {"method": "r²SCAN+U", "program": "dft", "energy_above_hull_meV_per_atom": 10, "magnetic_order": "antiferromagnetic"}, "notes_on_the_results": {"notes": ["The direction of the lowest principal value lies 16° from c.", "The conductivity would be 8% higher without four-phonon scattering, and 1% lower in the relaxation-time approximation.", "Our own correction for the longest sound waves, which phono3py's mesh samples poorly, gives 9% of the conductivity.", "Tunnelling isn't calculated again for the mean values without four-phonon scattering, with one isotope of each element and in grains, but is held at 0.34 W/(m K).", "By the fitted force constants, the lowest optical mode at Γ is 148 cm⁻¹, moving the atoms mostly along b, with 97% of its kinetic energy on Fe; and the lowest mode of the waves that double the cell, at q = (0, 0, 1/2), is 97 cm⁻¹, with 85% of its kinetic energy on Fe and 15% on O.", "A separate calculation of its harmonic spectrum, by frozen waves, found no imaginary mode at its own wavevectors.", "The remaining notes are on the crystal's structure and ground state.", "The crystal's relaxation began in space group C2/m with 4 atoms in the primitive cell, and didn't keep that symmetry.", "The lowest calculated mixture of competing phases rests on the fitted energy of Fe, with which that metal's compounds are usually off by 0.1 eV for each of its atoms, and seldom by over 0.3. Alloys and other metal-rich compounds of Fe are left out in r²SCAN+U, and one of them might lower the mixture."]}, "run_times": {"this_property": ["Drawing of randomly displaced supercells: 1 s on 4 vCPUs (AMD EPYC).", "r²SCAN+U single point, 124 runs (spin-polarised): from 16 s (24 atoms, 3×3×3 k-mesh) to 2.4 min (40 atoms, 24 k-points) on 16 vCPUs (AMD EPYC), summing to 87 min.", "r²SCAN+U single point, 20 runs (24 atoms, spin-polarised): from 43 s to 91 s (both of those: 18 k-points) on 4 vCPUs (AMD EPYC), summing to 22 min.", "PBEsol+U single point, 4 runs (8 atoms, spin-polarised): from 5 s (60 k-points, light settings) to 9 s (120 k-points) on 4 vCPUs (AMD EPYC), summing to 28 s.", "PBEsol+U search for the lowest filling of the orbitals, 2 runs (8 atoms, 45 k-points, spin-polarised, light settings): 4 to 6 s each on 4 vCPUs (AMD EPYC).", "PBEsol+U relaxation, 2 runs (8 atoms, spin-polarised): 11 s (120 k-points, 8 steps) and 22 s (490 k-points, 2 steps) on 16 vCPUs (AMD EPYC).", "PBEsol+U single point with band energies (8 atoms, 490 k-points, bands at 217 k-points, spin-polarised): 12 s on 16 vCPUs (AMD EPYC).", "PBEsol+U single point with band energies, 2 runs (8 atoms, 490 k-points, spin-polarised): 16 s (bands at 16 k-points) and 16 s (bands at 11 k-points) on 4 vCPUs (AMD EPYC).", "PBEsol+U DFPT permittivity and Born charges with their ground state (8 atoms, 180 k-points, 720-point k-mesh for the field's response in a reduced basis, 1,200-point k-mesh for the sum of the electric susceptibility, spin-polarised): 2.4 min on 16 vCPUs (AMD EPYC).", "phono3py and FourPhonon, phonon Boltzmann transport with three-phonon scattering and randomly sampled four-phonon processes, after a fit of force constants to given forces (4 atoms, 4,114 three-phonon q-points): 7.3 min on 16 vCPUs (AMD EPYC).", "Together these used 27 vCPU-hours."]}}